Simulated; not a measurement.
{"formula": "YF3", "space_group": "P6_3/m", "property": "point defect", "of": {"defect": "Zr on Y's site"}, "method": {"name": "r²SCAN supercell at one k-point, searched from several starting structures in PBEsol, corrected for its size, and set against HSE06's band edges", "program": "VASP 6.6.1, with our DFT code for the band edges and the permittivity, and pydefect 0.10.1 for the correction"}, "notes": ["Charges from +1 to −3 were calculated, in a supercell of 72 atoms whose images lie 10.2 Å apart. There, at one mean-value k-point, away from Γ, VASP relaxed 23 defect structures with PBEsol, and then, with r²SCAN, the best at each charge that the defect held. A relaxation stops, often at its first step in the second functional, once it is predicted to gain under 4 meV more in the first or 8 meV in the second, and that gain is counted. One that runs out of steps may have up to 50 meV left. The size correction (after Kumagai and Oba) uses a static permittivity of 6.4 to 9.0 by axis.", "Where Zr has a partly filled d or f shell, its levels are less sure, since r²SCAN misplaces such a shell.", "The remaining notes are on the crystal's structure and ground state.", "The gap of a halide in r²SCAN is typically 25 to 35% too narrow, by our tests."], "caution": "Some of these results are doubtful; see the notes after them.", "values": {"host_band_gap_eV": 10.43, "stable_charges": [1, 0, -1, -2, -3], "transition_levels": [{"charges": "+1/0", "above_valence_band_eV": 7.62, "below_conduction_band_eV": 2.81}, {"charges": "0/-1", "above_valence_band_eV": 9.17, "below_conduction_band_eV": 1.26}, {"charges": "-1/-2", "above_valence_band_eV": 9.54, "below_conduction_band_eV": 0.89}, {"charges": "-2/-3", "above_valence_band_eV": 9.96, "below_conduction_band_eV": 0.47}], "formation_energy_with_fermi_level_at_valence_band_top_eV": {"+1": -6.52, "0": 1.11, "-1": 10.28, "-2": 19.82, "-3": 29.78}, "formation_energy_with_fermi_level_in_mid_gap_eV": -1.3, "growth_for_these_energies": {"favours_the_defect": "most", "chemical_potentials_from_elements_at_0_K_eV": {"Zr": 0.0, "Y": -2.69}, "in_equilibrium_with": ["elemental Zr", "solid YZr₃F₁₅ from the Materials Project"]}, "unpaired_electrons": {"+1": 0, "0": 1, "-1": 2, "-2": 1, "-3": 2}, "capture_of_a_carrier": {"charge_before": 0, "captures": "hole", "zero_phonon_line_eV": 7.63, "relaxation_energy_eV": 1.88, "mean_phonon_energy_meV": 45, "huang_rhys_factor": 41.7, "classical_barrier_to_nonradiative_capture_eV": 4.4, "emission_peak_if_radiative_eV": 5.75, "emission_width_at_300_K_eV": 0.82}}, "structure": {"cell": {"a": 5.872, "c": 3.576}, "sites": [["Y", "2c", "1/3", "2/3", 0.25], ["F", "6h", 0.4053, 0.0855, 0.25]], "relaxed_in": "r²SCAN", "starting_structure": "a calculated one from the Open Quantum Materials Database"}, "ground_state": {"method": "r²SCAN", "program": "our DFT code", "energy_above_hull_meV_per_atom": 18, "magnetic_order": "none"}, "notes_on_the_results": {"notes": ["Aligned by the mean electrostatic potential, HSE06's valence-band top lies 1.07 eV below r²SCAN's, and its conduction-band bottom 0.45 eV above r²SCAN's, whose gap is 8.91 eV with the supercell's settings. Unless it is said below, a deep level stays put while those edges move, so its depth changes by that edge's shift.", "At a charge of +1, it has 9 F at 2.15 to 2.21 Å, where Y had 9 F at 2.28 to 2.33 Å. At a charge of 0, with one unpaired electron and 94% of the atoms' spin on one Zr, it has 8 F at 2.16 to 2.30 Å, where Y had 9 F at 2.28 to 2.33 Å (of which 1 F is now 2.78 Å away). At a charge of −1, with two unpaired electrons and 82% of the atoms' spin on one Zr, it has 7 F at 2.21 to 2.47 Å, where Y had 9 F at 2.28 to 2.33 Å (of which 2 F are now 2.83 to 2.90 Å away), and lies 0.4 Å off the site. At a charge of −2, with one unpaired electron and 85% of the atoms' spin on one Zr, it has 6 F at 2.10 to 2.47 Å, where Y had 9 F at 2.28 to 2.33 Å (of which 3 F are now 2.82 to 3.19 Å away), and lies 0.7 Å off the site, and one F atom has moved 1.2 Å off its site. At a charge of −3, with two unpaired electrons and 78% of the atoms' spin on one Zr, it has 6 F at 2.27 to 2.47 Å, where Y had 9 F at 2.28 to 2.33 Å (of which 3 F are now 2.86 to 3.09 Å away), and lies 0.7 Å off the site, and one F atom has moved 1.0 Å off its site.", "At a charge of 0 the defect can capture a hole from the valence-band top, which frees 7.63 eV. The atoms then move, by 3.5 amu^½ Å in mass-weighted distance, and give 1.88 eV to phonons, so the emission peaks at 5.75 eV. Of that relaxation, 0.58 eV is the correction for the cell's size, mostly for the ions' polarisation beyond it. The motion and its forces are only those within the cell. By the forces that set off that motion, the phonons' mean energy is 45 meV, and so the Huang–Rhys factor is 42. That makes the band 0.68 eV wide at half its height in the cold, and 0.82 eV at 300 K. The two states' parabolas cross 4.4 eV up, which is the classical barrier to capture without light. Any error in HSE06's gap passes into these energies. Stiff modes rule the phonons' mean energy, so the Huang–Rhys factor is a lower bound. This isn't the light of a transition within Zr's own d or f shells, which wasn't calculated. The hole is taken from its band's edge, though by this method it first traps itself in this crystal, by 1.77 eV, which would lower the zero-phonon line by as much. In our tests in GaN, this method's emission peaks were 0.15 to 0.9 eV too low.", "F₂ is taken as no richer than at 1000 K and 1 bar, and all else is at 0 K. With the Fermi level less than 6.52 eV above the valence-band top, or less than 0.52 eV below the conduction-band bottom, its energy is below zero, so it would form until it had pushed the Fermi level back.", "The size correction reaches 1.6 eV, so the energy at a charge of −3 is less sure. By this method, the last electron at a charge of −2 and −3 is bound hardly more deeply, if at all, than one that traps itself in the perfect crystal, which gains 0.99 eV with its self-interaction avoided. So it may belong or pass to the host, and those charges may not be stable. Each charge's spin was chosen at a k-point that splits degenerate levels, and in PBEsol unless another came close there, so a higher one may be the true one. Only the nearest neighbours are listed, so longer bonds may be left out. HSE06 often makes so wide a gap too narrow, by a few tenths of an eV or, in the widest, by over 2 eV, so levels may lie further from one edge or both than is given, and one just inside the true gap may be missed. The edges' error also passes into the formation energies of charged states, and of those with a shallow or localised carrier.", "The remaining notes are on the crystal's structure and ground state.", "The crystal lies 18 meV per atom above another structure of this formula, a measured one (COD 4124705) in space group Pnma."], "on_the_method": {"known_error": "Twenty donors' levels were 0.15 eV from measured ones on average, but the seven deeper than 0.1 eV were 0.4 off and the worst 1.4; formation energies were 0.5 eV off for Schottky and Frenkel pairs, nearly all in halides, and a like calculation of neutral oxygen vacancies was 0.8 eV off."}}, "run_times": {"this_property": ["Our DFT code, r²SCAN single point (8 atoms, 112 k-points): 5 s on 4 vCPUs (AMD EPYC).", "Our DFT code, HSE06 single point with band energies (8 atoms, 96 k-points, bands at 1 k-point): 14 s on 16 vCPUs (AMD EPYC).", "Our DFT code, r²SCAN single point with band energies (8 atoms, 200 k-points, bands at 4 k-points): 6 s on 4 vCPUs (AMD EPYC).", "Our DFT code, r²SCAN DFPT Γ-point phonons, permittivity and Born charges with their ground state (8 atoms, 112 k-points, further k-points of its own for the field's response): 13 s on 16 vCPUs (AMD EPYC).", "pydefect, finite-size charge corrections, 27 runs: 2 to 4 s each on 4 vCPUs, summing to 70 s.", "Its runs, timed or not, include those on the perfect crystal, and any on an element, but not those behind its hull of competing phases."]}}